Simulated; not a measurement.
{"formula": "Ba2CaB2S6", "space_group": "C2/m", "property": "dielectric response", "method": {"name": "r²SCAN perturbation theory, at 0 K", "program": "dft", "known_error": "In our tests against measurements, in r²SCAN, electronic permittivities of main-group and closed-shell compounds were typically 4% too high (65 crystals), and static ones under 20 were 4% off (85, mostly measured at room temperature)."}, "notes": ["The indices and the reflectance, at normal incidence, hold well below the gap and above the vibrations, and the polarisability is by Clausius and Mossotti's relation. A single permittivity is a mean over directions, and the single index and the reflectance follow from the mean electronic permittivity. The principal indices are listed lowest first, and the birefringence is their spread.", "Tensors have x along a and y in the plane of a and b, and a Born tensor is that of the atom at its site's listed position, with a row for each direction of the field. An element's sites are numbered in the structure's order.", "The listed frequencies are harmonic, at Γ and transverse, with each degenerate set given once. Stability away from Γ wasn't calculated.", "The remaining notes are on the crystal's structure and ground state.", "The gap in r²SCAN is typically 20 to 30% too narrow, by our tests."], "values": {"static_permittivity": 11.7, "electronic_permittivity": 4.52, "ionic_permittivity": 7.21, "refractive_index": 2.13, "principal_refractive_indices": [1.932, 2.21, 2.223], "birefringence": 0.291, "reflectance_below_the_gap": 0.13, "electronic_polarisability_Å3_per_formula_unit": 34.3, "static_permittivity_tensor": [[11.9, 0, 0.92], [0, 14.5, 0], [0.92, 0, 8.85]], "electronic_permittivity_tensor": [[4.83, 0, 0.35], [0, 4.89, 0], [0.35, 0, 3.84]], "born_charges_e": [{"site": "Ba", "mean": 2.74, "tensor": [[2.78, 0, 0.06], [0, 2.88, 0], [-0.1, 0, 2.58]]}, {"site": "Ca", "mean": 2.63, "tensor": [[3.04, 0, -0.19], [0, 2.42, 0], [0.24, 0, 2.42]]}, {"site": "B", "mean": 1.73, "tensor": [[2.36, 0, 1.07], [0, 2.64, 0], [1.05, 0, 0.18]]}, {"site": "S1", "mean": -1.93, "tensor": [[-2.84, 0, -0.85], [0, -1.5, 0], [-0.76, 0, -1.44]]}, {"site": "S2", "mean": -1.93, "tensor": [[-1.91, 0.47, -0.1], [0.41, -2.61, 0.14], [-0.15, 0.24, -1.26]]}], "infrared_active_frequencies_cm-1": [76, 91, 97, 107, 127, 130, 175, 212, 226, 262, 299, 439, 475, 826, 839], "permittivity_that_each_adds": [1.84, 0.06, 1.15, 1.03, 0.22, 0.75, 1.08, 0.32, 0.31, 0.04, 0.03, 0.0, 0.0, 0.17, 0.19], "other_optical_frequencies_cm-1": [53, 72, 75, 89, 102, 121, 142, 164, 177, 250, 278, 451, 474, 817, 838], "highest_polar_longitudinal_frequency_cm-1": 888}, "structure": {"cell": {"a": 11.569, "b": 6.582, "c": 8.014, "beta": 119.38}, "sites": [["Ba", "4i", 0.2086, 0, 0.7064], ["Ca", "2a", 0, 0, 0], ["B", "4i", 0.4525, 0, 0.2498], ["S", "4i", 0.2747, 0, 0.1555], ["S", "8j", 0.0442, 0.2624, 0.2982]], "relaxed_in": "r²SCAN", "starting_structure": "a calculated one from the Open Quantum Materials Database"}, "ground_state": {"method": "r²SCAN", "program": "dft", "energy_above_hull_meV_per_atom": 31, "magnetic_order": "none"}, "notes_on_the_results": {"notes": ["Of the 7.21 that the ions add to the mean permittivity, 1.84 comes from the vibration at 76 cm⁻¹ (kinetic energy 74% S and 24% Ba), 1.15 from that at 97 cm⁻¹ (46% Ba, 40% S and 10% Ca) and 1.08 from that at 175 cm⁻¹ (71% Ca and 29% S). The polar vibrations' mean frequency, weighted by what each adds and taken over inverse squares, is 106 cm⁻¹.", "The lowest optical vibration's kinetic energy is 82% Ba and 18% S, and the highest one's 85% B and 15% S.", "The structure's symmetry forbids piezoelectricity."]}, "run_times": {"this_property": ["r²SCAN DFPT Γ-point phonons, permittivity and Born charges with their ground state (11 atoms, 60 k-points, further k-points of its own for the field's response): 17 s on 16 vCPUs (AMD EPYC)."]}}